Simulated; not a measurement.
{"formula": "LaRh4B4", "space_group": "P4_2/n", "property": "Bader charges", "method": {"name": "r²SCAN, with Bader's analysis of the density", "program": "our DFT code", "known_error": "In our tests on over 100 crystals, our DFT code's and VASP's mean charges of an element differed by 0.01 e in the median, and by about 0.3 e at most, in perchlorates, where our DFT code's match a calculation with all the electrons."}, "notes": ["A Bader charge is not an oxidation state: in a salt it's usually smaller, and in an alloy it also counts how the atoms share the space.", "Our own script averages the atoms' charges, and gives any maximum of the density on a bond between two like atoms of a non-metal or metalloid to those atoms.", "Electrons between the atoms, as in an electride, count as an atom's unless the density has a maximum there."], "values": {"mean_charges_e": {"La": 1.68, "Rh": -0.37, "B": -0.05}, "mean_basin_volumes_Å3": {"La": 19.6, "Rh": 15.7, "B": 8.2}}, "structure": {"origin_choice": 2, "cell": {"a": 7.599, "c": 3.989}, "sites": [["La", "2a", 0.25, 0.25, 0.25], ["Rh", "8g", 0.0946, 0.6389, 0.1427], ["B", "8g", 0.0373, 0.9111, 0.144]], "relaxed_in": "r²SCAN", "starting_structure": "a calculated one from the Alexandria database"}, "ground_state": {"method": "r²SCAN", "program": "our DFT code", "energy_above_hull_meV_per_atom": 19, "magnetic_order": "none"}, "run_times": {"this_property": ["Our DFT code, r²SCAN single point with Bader charges (18 atoms, 400 k-points): 23 s on 16 vCPUs (AMD EPYC)."]}}